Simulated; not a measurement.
{"formula": "Cs3SbS3", "space_group": "P2_13", "property": "infrared spectrum", "method": {"name": "r²SCAN+rVV10, from the harmonic vibrations at Γ and the Born charges, with the response to a field in r²SCAN", "program": "dft", "known_error": "In our tests of r²SCAN on 200 measured infrared and Raman lines of 41 crystals, half of the frequencies were within 1.6% and nine in ten within 7%, soft ones worst, but no intensity was compared with a measurement."}, "notes": ["By symmetry, the optical modes are 7A + 7E, seen in Raman spectra alone; and 20T, seen in both Raman and infrared spectra.", "Only a few kinds of bond are examined in naming a mode's motion, so it may also stretch others.", "The lines are at their harmonic, transverse frequencies. Stability away from Γ wasn't calculated. Intensities are areas, averaged over directions and for a mole of the formula as it's written. A relative one has the largest as 100, and is null where symmetry forbids the line. Only the main shares of the kinetic energy are given.", "The values leave out spin–orbit coupling.", "The remaining notes are on the crystal's structure and ground state.", "The gap in r²SCAN+rVV10 is typically 20 to 30% too narrow, by our tests."], "caution": "The crystal's structure or ground state is in some doubt; see the notes after the results.", "structure": {"cell": {"a": 10.214}, "sites": [["Cs", "4a", 0.0595, 0.0595, 0.0595], ["Cs", "4a", 0.5636, 0.5636, 0.5636], ["Cs", "4a", 0.8197, 0.8197, 0.8197], ["Sb", "4a", 0.279, 0.279, 0.279], ["S", "12b", 0.0515, 0.2582, 0.3467]], "relaxed_in": "r²SCAN+rVV10", "starting_structure": "a calculated one from the Materials Project"}, "values": {"infrared_active_lines": 20, "strongest_line_cm-1": 300, "its_intensity_km_per_mol": 568, "total_intensity_km_per_mol": 1238, "highest_polar_longitudinal_frequency_cm-1": 342, "lines": [{"frequency_cm-1": 27, "symmetry": "E", "relative_intensity": null, "raman_active": true, "kinetic_energy": "Cs 48%, Sb 34%, S 18%"}, {"frequency_cm-1": 29, "symmetry": "T", "relative_intensity": 2, "raman_active": true, "kinetic_energy": "Cs 80%"}, {"frequency_cm-1": 30, "symmetry": "A", "relative_intensity": null, "raman_active": true, "kinetic_energy": "Cs 83%"}, {"frequency_cm-1": 36, "symmetry": "T", "relative_intensity": 2, "raman_active": true, "kinetic_energy": "Cs 79%"}, {"frequency_cm-1": 37, "symmetry": "E", "relative_intensity": null, "raman_active": true, "kinetic_energy": "Cs 94%"}, {"frequency_cm-1": 39, "symmetry": "T", "relative_intensity": 0, "raman_active": true, "kinetic_energy": "Cs 52%, Sb 32%, S 16%"}, {"frequency_cm-1": 42, "symmetry": "A", "relative_intensity": null, "raman_active": true, "kinetic_energy": "Cs 98%"}, {"frequency_cm-1": 43, "symmetry": "T", "relative_intensity": 0, "raman_active": true, "kinetic_energy": "Cs 77%, Sb 15%"}, {"frequency_cm-1": 44, "symmetry": "T", "relative_intensity": 4, "raman_active": true, "kinetic_energy": "Cs 95%"}, {"frequency_cm-1": 46, "symmetry": "A", "relative_intensity": null, "raman_active": true, "kinetic_energy": "Cs 48%, Sb 30%, S 22%"}, {"frequency_cm-1": 48, "symmetry": "E", "relative_intensity": null, "raman_active": true, "kinetic_energy": "Cs 65%, Sb 22%"}, {"frequency_cm-1": 53, "symmetry": "T", "relative_intensity": 0, "raman_active": true, "kinetic_energy": "Sb 48%, Cs 29%, S 23%"}, {"frequency_cm-1": 57, "symmetry": "T", "relative_intensity": 4, "raman_active": true, "kinetic_energy": "Cs 73%, Sb 17%"}, {"frequency_cm-1": 60, "symmetry": "T", "relative_intensity": 0, "raman_active": true, "kinetic_energy": "Cs 94%"}, {"frequency_cm-1": 69, "symmetry": "T", "relative_intensity": 5, "raman_active": true, "kinetic_energy": "Cs 70%, Sb 21%"}, {"frequency_cm-1": 75, "symmetry": "T", "relative_intensity": 1, "raman_active": true, "kinetic_energy": "Cs 93%"}, {"frequency_cm-1": 78, "symmetry": "E", "relative_intensity": null, "raman_active": true, "kinetic_energy": "Cs 82%"}, {"frequency_cm-1": 88, "symmetry": "A", "relative_intensity": null, "raman_active": true, "kinetic_energy": "Cs 57%, Sb 30%"}, {"frequency_cm-1": 91, "symmetry": "T", "relative_intensity": 7, "raman_active": true, "kinetic_energy": "Cs 64%, Sb 23%"}, {"frequency_cm-1": 123, "symmetry": "E", "relative_intensity": null, "raman_active": true, "kinetic_energy": "S 90%", "motion": "turns SbS₃ groups"}, {"frequency_cm-1": 124, "symmetry": "T", "relative_intensity": 22, "raman_active": true, "kinetic_energy": "S 88%", "motion": "turns SbS₃ groups"}, {"frequency_cm-1": 127, "symmetry": "T", "relative_intensity": 0, "raman_active": true, "kinetic_energy": "S 92%", "motion": "turns SbS₃ groups"}, {"frequency_cm-1": 134, "symmetry": "T", "relative_intensity": 0, "raman_active": true, "kinetic_energy": "S 87%", "motion": "turns SbS₃ groups"}, {"frequency_cm-1": 137, "symmetry": "A", "relative_intensity": null, "raman_active": true, "kinetic_energy": "S 85%", "motion": "turns SbS₃ groups"}, {"frequency_cm-1": 182, "symmetry": "T", "relative_intensity": 25, "raman_active": true, "kinetic_energy": "S 92%", "motion": "bends SbS₃ groups"}, {"frequency_cm-1": 182, "symmetry": "E", "relative_intensity": null, "raman_active": true, "kinetic_energy": "S 93%", "motion": "bends SbS₃ groups"}, {"frequency_cm-1": 189, "symmetry": "T", "relative_intensity": 0, "raman_active": true, "kinetic_energy": "S 95%", "motion": "bends SbS₃ groups"}, {"frequency_cm-1": 193, "symmetry": "A", "relative_intensity": null, "raman_active": true, "kinetic_energy": "S 82%, Sb 16%", "motion": "bends SbS₃ groups"}, {"frequency_cm-1": 196, "symmetry": "T", "relative_intensity": 16, "raman_active": true, "kinetic_energy": "S 85%", "motion": "bends SbS₃ groups"}, {"frequency_cm-1": 296, "symmetry": "E", "relative_intensity": null, "raman_active": true, "kinetic_energy": "S 75%, Sb 25%", "motion": "stretches Sb–S antisymmetrically"}, {"frequency_cm-1": 300, "symmetry": "T", "relative_intensity": 100, "raman_active": true, "kinetic_energy": "S 76%, Sb 24%", "motion": "stretches Sb–S antisymmetrically"}, {"frequency_cm-1": 305, "symmetry": "T", "relative_intensity": 25, "raman_active": true, "kinetic_energy": "S 76%, Sb 24%", "motion": "stretches Sb–S antisymmetrically"}, {"frequency_cm-1": 335, "symmetry": "A", "relative_intensity": null, "raman_active": true, "kinetic_energy": "S 86%", "motion": "stretches Sb–S symmetrically"}, {"frequency_cm-1": 340, "symmetry": "T", "relative_intensity": 4, "raman_active": true, "kinetic_energy": "S 86%", "motion": "stretches Sb–S symmetrically"}]}, "ground_state": {"method": "r²SCAN+rVV10", "program": "dft", "energy_above_hull_meV_per_atom": 0, "magnetic_order": "none"}, "notes_on_the_results": {"notes": ["The Born charges, as means over directions and each element's atoms, are 1.28 for Cs, 1.66 for Sb and −1.83 for S. A line's dipole needn't follow from the mean Born charges, since their principal values run from 0.83 to 1.54 for Cs, from 0.63 to 2.17 for Sb and from −2.76 to −1.36 for S. A flat surface's strongest phonon polariton, at which the permittivity is −1, lies at 318 cm⁻¹.", "The remaining notes are on the crystal's structure and ground state.", "Learned potentials relaxed some other structures of this formula and put them higher, and DFT didn't calculate them, so one may still be lower."]}, "run_times": {"this_property": ["r²SCAN+rVV10 finite-difference Γ-point phonons with their ground state (28 atoms, 3×3×3 k-mesh): 3.0 min on 16 vCPUs (AMD EPYC).", "r²SCAN DFPT permittivity and Born charges with their ground state (28 atoms, 3×3×3 k-mesh, further k-points of its own for the field's response): 33 s on 16 vCPUs (AMD EPYC).", "Together these used 58 vCPU-minutes."]}}